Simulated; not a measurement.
{"formula": "Cu2O(SO4)", "space_group": "C2/m", "property": "relaxed structure and ground state", "method": {"name": "PBE0", "program": "dft", "in_general": "The crystal is relaxed with density functional theory in a plane-wave PAW code, using PBE0, a hybrid functional with a quarter of exact exchange, with spin. DFT starts from a learned potential's guess (PET-MAD or PET-OMat) where that lies near the starting structure, and from the starting structure too where the guess goes far. A few collinear magnetic orders are tried wherever a moment survives, and the relaxation keeps the starting symmetry unless such an order lowers it. All this is at 0 K, for perfectly ordered crystals, without zero-point energy, spin–orbit coupling, a Hubbard U or long-range dispersion forces. Here r²SCAN relaxes each crystal first and searches its magnetic orders. PBE0 then relaxes it again on a coarser k-mesh, and its energy is corrected to the usual mesh by the change that r²SCAN shows between the two. In HSE06, where we tested it, that leaves an error of about 2 meV per atom in an insulator, and up to 20 in a metal. Where both functionals give a crystal no moments and a gap of over 0.15 eV, and r²SCAN shows that the coarser mesh displaces its structure, that is corrected in the same way."}, "values": {"volume_Å3_per_atom": 12.18, "density_g_per_cm3": 4.08, "formation_energy_eV_per_atom": -1.095, "band_gap_eV": 4.28, "least_direct_gap_eV": 4.28, "magnetic_order": "antiferromagnetic", "net_spin_moment_μB_per_formula_unit": 0.0, "largest_atomic_spin_moment_μB": 0.75}, "structure": {"cell": {"a": 9.441, "b": 6.348, "c": 7.787, "beta": 123.39}, "sites": [["Cu", "4e", 0.25, 0.25, 0], ["Cu", "4i", 0.0735, 0, 0.2161], ["S", "4i", 0.3975, 0, 0.6856], ["O", "4i", 0.1509, 0, 0.0207], ["O", "4i", 0.2966, 0, 0.4607], ["O", "4i", 0.2947, 0, 0.7713], ["O", "8j", 0.0091, 0.3101, 0.7549]], "relaxed_in": "PBE0", "starting_structure": "a measured one from the Crystallography Open Database", "before_relaxation": {"space_group": "C2/m", "cell": {"a": 9.37, "b": 6.319, "c": 7.639, "beta": 122.34}, "sites": [["Cu", "4e", 0.25, 0.25, 0], ["Cu", "4i", 0.0721, 0, 0.2182], ["S", "4i", 0.3976, 0, 0.6843], ["O", "4i", 0.1514, 0, 0.0217], ["O", "4i", 0.2947, 0, 0.4593], ["O", "4i", 0.2962, 0, 0.7768], ["O", "8j", 0.0084, 0.3094, 0.7502]]}}, "measured": ["Measured at an unlisted temperature: a = 9.370 Å, b = 6.319 Å, c = 7.639 Å and β = 122.34° (Effenberger, Monatshefte für Chemie - Chemical Monthly, 1985; COD 9009694). The relaxed volume is 2.0% larger. In the measured cell, the relaxed fractional coordinates put every atom within 0.04 Å of its measured place."], "notes_on_the_results": {"notes": ["Relaxed Cu₂O(SO₄): space group C2/m, 16 atoms in the primitive cell, 12.18 Å³ per atom, 4.08 g/cm³", "Neighbours: Cu1 has 6 O (2 at 1.89, 2 at 2.05 and 2 at 2.59 Å) [CuO₆ octahedron, uneven bonds, angles 80 to 100°]. Cu2 has 5 O at 1.89 to 2.17 Å [distorted CuO₅ trigonal bipyramid]. S has 4 O (1 at 1.45, 1 at 1.46 and 2 at 1.49 Å). O1 has 4 Cu (3 at 1.89 and 1 at 2.02 Å). O2 has 1 S at 1.46 Å and 1 Cu at 1.91 Å (S–O–Cu 146°). O3 has 1 S at 1.45 Å and 2 Cu at 2.59 Å. O4 has 1 S at 1.49 Å and 2 Cu at 2.05 and 2.17 Å. The shortest Cu–Cu distance is 2.85 Å.", "Formation energy: −1.095 eV per atom, from fcc Cu (space group Fm-3m), orthorhombic S₈ (space group Fddd) and O₂ molecules.", "Magnetism: antiferromagnetic, with no net moment. Spins are parallel out to 2.85 Å, and opposed in half of the Cu1–Cu2 pairs at 3.00 Å and in all of the Cu1–Cu1 pairs at 3.17 Å. The spins form (010) layers 1.6 Å apart, two up and two down. The moments within atomic spheres, whose radii are about 0.4 of each atom's shortest bond and so grow with it, are Cu1 ±0.75; Cu2 ±0.75; O1 ±0.15; O4 ±0.04 and ±0.02 μB. r²SCAN searched the magnetic orders from 15 collinear starts, and its best with opposed spins was then relaxed in PBE0, as were parallel spins. In PBE0 it lies 1.8 meV per Cu below them. In r²SCAN itself, the best order with opposed spins lies 11.7 meV per Cu below parallel spins.", "r²SCAN had relaxed the crystal to 11.91 Å³ per atom.", "Band gap (PBE0): 4.28 eV, direct. That is in the zone of the magnetic cell, which is twice as large as the crystal's primitive cell and folds its bands. On this structure r²SCAN's gap is 1.08 eV, and its least direct gap is 1.10 eV."]}, "run_times": {"this_calculation": ["r²SCAN single point, 9 runs: from 6 s (16 atoms, 36 k-points, spin-polarised) to 27 s (16 atoms, 60 k-points, spin-polarised, light settings) on 4 vCPUs, summing to 2.5 min.", "r²SCAN single point, 17 runs (spin-polarised): from 5 s (32 atoms, 36 k-points, light settings) to 20 s (32 atoms, 100 k-points) on 16 vCPUs, summing to 2.8 min.", "r²SCAN relaxation, 3 runs (spin-polarised): from 16 s (32 atoms, 24 k-points, 7 steps) to 20 s (16 atoms, 100 k-points, 8 steps) on 16 vCPUs, summing to 53 s.", "PBE0 single point, 2 runs (spin-polarised): 29 s (16 atoms, 36 k-points) and 68 s (32 atoms, 18 k-points) on 16 vCPUs (AMD EPYC).", "PBEsol+U single point, 4 runs (spin-polarised): from 9 s (16 atoms, 16 k-points) to 26 s (32 atoms, 8 k-points) on 4 vCPUs (Intel Xeon), summing to 66 s.", "PBEsol+U search for the lowest filling of the orbitals, 2 runs (spin-polarised, light settings): 44 s (32 atoms, 8 k-points) and 65 s (16 atoms, 16 k-points) on 4 vCPUs (Intel Xeon).", "PBE0 single point, 2 runs (spin-polarised): 99 s (16 atoms, 36 k-points) and 13 min (32 atoms, 18 k-points) on 16 vCPUs (AMD EPYC).", "PBE0 relaxation, 2 runs (spin-polarised, 7 steps): 2.1 min (16 atoms, 36 k-points) and 3.5 min (32 atoms, 18 k-points) on 16 vCPUs (AMD EPYC).", "r²SCAN single point with band energies, 3 runs (32 atoms, 100 k-points, spin-polarised): from 38 s (bands at 10 k-points) to 1.8 min (bands at 85 k-points) on 16 vCPUs (Intel Xeon), summing to 3.4 min.", "PBE0 single point with band energies (32 atoms, 24 k-points, bands at 2 k-points, spin-polarised): 82 s on 16 vCPUs (AMD EPYC).", "Together these used 8.3 vCPU-hours."]}}